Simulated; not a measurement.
{"formula": "KPb2CrBr8", "space_group": "P2/m", "property": "effective masses", "method": {"name": "r²SCAN+U+rVV10 without spin–orbit coupling or phonons, as the bare bands' conductivity masses, averaged over each edge's carriers at 300 K", "program": "The DFT code and BoltzTraP2 26.3.1"}, "notes": ["A carrier's mass is the harmonic mean over directions.", "The distance to the next band is the least at one k-point, among the states within 0.1 eV of the edge.", "Spin–orbit coupling on its heavy atoms can change the masses markedly.", "The moments are held in their order, which a real crystal may have lost at 300 K. Another order, even of nearly the same energy, can halve or double a heavy mass.", "Values are capped at 50 mₑ. A heavier mass is only rough, and the interpolation's noise can make it far too light.", "These masses can depend strongly on the U, and with the same U two codes differed by a quarter in one of our tests. Real carriers in such a crystal may hop as small polarons, which are left out.", "The remaining notes are on the crystal's structure and ground state.", "In our tests on five chlorides and bromides, the gap in r²SCAN with a U was up to 1.5 eV too narrow.", "r²SCAN+U+rVV10 can choose the wrong magnetic order, or give one to a crystal that really has none."], "caution": "Some of these results are doubtful; see the notes after them.", "structure": {"cell": {"a": 6.547, "b": 8.798, "c": 6.882, "beta": 91.34}, "sites": [["K", "1a", 0, 0, 0], ["Pb", "2l", 0.5, 0.2612, 0.5], ["Cr", "1b", 0, 0.5, 0], ["Br", "2m", 0.2599, 0, 0.6274], ["Br", "2n", 0.2045, 0.5, 0.6889], ["Br", "4o", 0.2355, 0.2966, 0.1359]], "relaxed_in": "r²SCAN+U+rVV10 (U = 1 eV on Cr)", "starting_structure": "a calculated one from the Alexandria database"}, "values": {"electron_mass_mₑ": 3.5, "electron_masses_by_direction_mₑ": {"along [101]": 1.2, "at 3° from [10−1]": 28, "along b": "over 50"}, "electron_density_of_states_mass_mₑ": 9.7, "effective_density_of_conduction_states_at_300_K_per_cm3": 7.6e+20, "distance_to_the_next_conduction_band_of_its_spin_eV": 0.0, "hole_mass_mₑ": 1.4, "hole_masses_by_direction_mₑ": {"at 13° from the normal to the ab plane": 0.71, "at 13° from a": 1.6, "along b": 5.4}, "hole_density_of_states_mass_mₑ": 1.9, "effective_density_of_valence_states_at_300_K_per_cm3": 6.5e+19, "distance_to_the_next_valence_band_of_its_spin_eV": 0.05}, "ground_state": {"method": "r²SCAN+U+rVV10", "program": "dft", "energy_above_hull_meV_per_atom": 96, "magnetic_order": "antiferromagnetic"}, "notes_on_the_results": {"notes": ["Electrons: 1.24 mₑ along [101], 28.4 at 3° from [10−1] and 74 along b, with a harmonic mean of 3.50. Their density-of-states mass, with all bands and valleys, is 9.70 mₑ. At the edge's own wavevector, the next band of its spin lies 0.42 eV higher. Among the states within 0.1 eV of the edge, that vertical distance falls to zero.", "The magnetic cell is twice as large as the crystal's primitive cell. That folds the bands, so the next band can be the same one, brought from another wavevector.", "A check of the slopes at some points suggests that the interpolation makes the electrons about 8% too heavy."], "on_the_method": {"known_error": "We have no test on magnets or on bands as narrow as its electrons', whose masses depend strongly on the functional and the U, and whose real carriers often hop as small polarons."}}, "run_times": {"this_property": ["r²SCAN+U+rVV10 single point with band energies, 7 runs (24 atoms, 60 k-points, spin-polarised): from 35 s (bands at 1 k-point) to 4.6 min (bands at 320 k-points) on 16 vCPUs (Intel Xeon), summing to 18 min.", "BoltzTraP2, band interpolation and Boltzmann transport (24 atoms, 16 bands, 719 irreducible k-points): 12 s on 4 vCPUs (AMD EPYC).", "Together these used 4.7 vCPU-hours."]}}